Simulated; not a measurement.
{"material": "amorphous SiO₂/largely crystalline HfO₂ with an oxide layer of 75% Sr and 25% V", "family": "dipole layers between amorphous silica and largely crystalline hafnia", "design": {"dopant": "V", "codopant": "Sr", "share": 75}, "added_cations_1e14_per_cm2": {"Sr": 5.44, "V": 1.81}, "method": "Learned potentials made this structure. NEP89 quenched the two films, and PET-MAD relaxed them, and then, with every mass set to 25 u, melted the middle of the stack at 5000 K, held it at 3200 K for 4.5 ps, cooled it to 1400 K in 9 ps and then to 100 K, and relaxed it. r²SCAN at 500 eV (PAW, Γ point, dipole correction) then relaxed it for up to 12 steps, towards 0.12 eV/Å. Atoms tagged 0 stayed where the potentials put them, and those tagged 2 moved as one body. The undoped stacks' and crystalline oxides' values were calculated beforehand in the DFT code, with the same PAW files. A threshold shift is the vacuum step of a blank, which is the same stack with a layer of HfO₂, less this stack's.", "check_against_measurements": "This method missed its check: for six elements, differences between mean shifts were 0.32 V off, where 0.25 was allowed and predicting no change gives 0.44. That supports a large change's direction, and not its size. The other quantities are unchecked. Measured with Sr alone, in other stacks: the most negative of five caps of unknown dose (Kirsch et al., Applied Physics Letters, 2008), whose shifts were 0.25 to 0.6 V in size (Sivasubramani et al., VLSI Symposium 2007). No measured shift was compared for V.", "limits": "There is no silicon channel, gate metal or fixed charge, and the layer was put at the interface by hand. The potentials have no explicit long-range electrostatics. PET-MAD's energies favour large dipoles more than r²SCAN's do, so it probably exaggerates differences between layers. The slab's free faces can set its gap. The melt's height is fixed by an assumed volume for each oxide, which the added thickness mostly repeats.", "note": "This is one small glass. Its step scatters from glass to glass by 0.6 to 1.2 V, depending on the layer, so only the mean of many is a prediction. A state's shares are as the DFT code divides it among the atoms, and another division would give other shares.", "zero_of_the_shifts": "The blank only adds HfO₂ to HfO₂, which should shift nothing, yet its vacuum step lies 0.26 ± 0.05 V from that of the stack with no layer, for an unknown cause. So the zero of these shifts is unsure by about that much, and those from the blank were mostly more negative than the measured ones.", "threshold_shift_of_all_cells_V": {"mean": -0.966, "standard_error": 0.083, "cells": 128, "mean_from_the_stack_with_no_layer": -0.702}, "r2SCAN": {"vacuum_step_hafnia_less_silica_eV": -1.549, "slab_gap_eV": 1.884, "highest_filled_state_shares": {"Si": 0.04, "O": 0.94, "Hf": 0.0, "V": 0.0, "Sr": 0.02}, "lowest_empty_state_shares": {"Si": 0.0, "O": 0.28, "Hf": 0.04, "V": 0.67, "Sr": 0.0}, "threshold_shift_V": -0.368, "largest_force_left_eV_per_angstrom": 0.61, "dopants": {"Sr": {"effective_coordination_number": 5.48, "oxygen_bond_angstrom": 2.542, "share_of_its_oxygens_on_Si": 0.58, "share_of_its_oxygens_on_Hf": 0.35}, "V": {"effective_coordination_number": 3.78, "oxygen_bond_angstrom": 1.722, "share_of_its_oxygens_on_Si": 0.12, "share_of_its_oxygens_on_Hf": 0.5}}, "Si_O_Si_bridges": 42, "oxygens_on_one_Si": 12, "O_O_bonds": 0}, "structure_from_the_learned_potentials": {"cell_angstrom": [10.5, 10.5, 29.0], "elements": "Si Si O O Si O Si O O O O O Si O O O Si O O O O Si O O Si O O O O O Si O O O O O O Si O O Si O O O Si O O O O O O Si O Si O O O Si O Si Si O Si Si Si Si Si O Si O Si O O O O Hf O Hf O O Hf O O Hf Hf Hf O Hf Hf O Hf O O O O O O O O Hf Hf O O O Hf Hf O Hf O O O O O Hf O O Hf Hf O O O Hf O O O O O Hf O O O Hf Hf O O O O Hf Hf Hf O O O O V O O O V Sr O Sr O O Sr Sr O O O O Sr Sr O", "tags": "1110110010101001010011110011100110001110111001110010000001111010000001102221222211111211211112222121222122122211211222111121112111222122112121211111111111111111111", "positions_angstrom": [[10.046, 5.473, 10.664], [7.339, 1.82, 16.17], [9.793, 7.003, 9.934], [8.092, 8.083, 7.619], [0.252, 3.026, 8.931], [7.823, 7.892, 13.252], [3.524, 4.917, 7.644], [3.116, 3.634, 6.7], [4.105, 8.169, 9.847], [4.098, 6.416, 5.152], [4.074, 3.042, 11.186], [0.769, 2.7, 5.723], [1.555, 9.699, 11.792], [2.774, 8.664, 6.122], [2.64, 6.227, 7.285], [7.678, 1.306, 9.542], [5.498, 5.743, 5.784], [0.353, 4.573, 9.507], [1.29, 6.825, 5.196], [4.812, 10.078, 5.716], [2.956, 9.505, 12.62], [4.393, 4.571, 10.579], [5.036, 3.812, 13.824], [4.083, 0.344, 10.612], [6.309, 0.128, 5.91], [5.06, 5.32, 7.291], [5.379, 8.364, 12.615], [3.701, 5.563, 11.58], [3.448, 4.666, 9.216], [6.863, 2.955, 7.354], [2.055, 2.389, 6.679], [5.232, 2.113, 9.144], [3.292, 7.348, 14.181], [10.346, 6.828, 7.538], [1.585, 2.335, 8.237], [8.13, 5.674, 8.632], [1.932, 9.546, 10.188], [7.537, 0.723, 11.081], [6.195, 1.496, 11.611], [6.619, 6.899, 5.728], [10.337, 1.786, 11.805], [10.4, 2.169, 10.226], [6.992, 7.049, 10.795], [3.594, 10.123, 8.151], [2.75, 7.057, 5.891], [8.546, 4.906, 11.007], [5.974, 4.716, 10.17], [7.288, 9.62, 11.215], [6.418, 1.572, 5.151], [9.166, 7.465, 5.296], [1.008, 0.69, 12.101], [3.431, 10.082, 6.545], [10.021, 4.987, 5.786], [7.791, 7.989, 6.011], [2.642, 0.963, 6.181], [6.151, 4.342, 5.177], [6.517, 0.387, 7.495], [4.018, 8.642, 13.444], [0.512, 5.667, 11.907], [3.526, 9.613, 9.688], [4.878, 1.715, 10.685], [9.66, 3.036, 7.706], [7.329, 5.599, 10.138], [9.029, 7.041, 8.458], [10.364, 6.546, 5.926], [6.956, 3.012, 5.72], [6.589, 1.735, 8.381], [8.534, 3.008, 5.324], [9.867, 3.431, 6.132], [0.132, 2.888, 12.921], [6.889, 8.206, 11.967], [7.341, 9.453, 5.458], [5.946, 7.403, 23.843], [8.339, 9.152, 21.836], [3.139, 0.402, 23.79], [5.361, 4.047, 18.493], [5.618, 2.153, 22.032], [9.756, 0.399, 22.321], [5.946, 0.403, 23.843], [3.089, 9.154, 21.833], [0.3, 3.872, 18.67], [9.328, 5.341, 18.108], [9.87, 9.326, 18.3], [2.879, 2.214, 19.666], [8.156, 2.055, 19.705], [7.09, 9.152, 23.42], [9.469, 7.34, 19.971], [5.533, 0.366, 18.584], [4.504, 7.403, 22.316], [5.417, 7.356, 16.479], [0.103, 7.241, 17.758], [1.331, 5.519, 18.118], [5.382, 4.108, 16.477], [5.618, 5.652, 22.031], [3.088, 2.154, 21.834], [0.697, 0.399, 23.846], [3.088, 5.656, 21.834], [5.825, 1.608, 15.528], [8.387, 3.904, 23.795], [8.13, 5.646, 19.712], [1.842, 5.65, 23.421], [5.946, 3.904, 23.845], [0.367, 9.151, 22.033], [4.131, 9.182, 18.084], [7.091, 5.652, 23.421], [1.842, 2.15, 23.421], [6.684, 5.714, 18.246], [7.091, 2.152, 23.421], [0.696, 3.901, 23.849], [3.137, 3.902, 23.789], [4.148, 5.755, 18.363], [1.676, 7.565, 19.606], [8.338, 2.154, 21.837], [5.567, 7.424, 18.547], [0.754, 0.325, 16.8], [3.138, 7.403, 23.792], [9.754, 7.4, 22.321], [4.505, 3.904, 22.317], [4.17, 0.374, 20.167], [9.452, 3.834, 20.218], [4.426, 2.133, 18.322], [2.681, 5.759, 19.709], [0.366, 5.65, 22.034], [9.437, 7.208, 16.166], [6.784, 9.2, 18.124], [4.231, 7.506, 20.193], [0.366, 2.151, 22.036], [3.586, 8.042, 16.061], [4.156, 3.895, 20.165], [1.67, 3.966, 20.14], [0.698, 7.4, 23.846], [1.843, 9.149, 23.42], [9.754, 3.9, 22.322], [6.982, 1.76, 17.83], [8.388, 7.403, 23.796], [8.388, 0.401, 23.794], [7.002, 7.456, 19.995], [2.877, 9.108, 19.75], [4.506, 0.404, 22.318], [8.267, 9.127, 19.697], [5.617, 9.153, 22.03], [1.744, 7.896, 16.784], [8.338, 5.654, 21.836], [9.443, 0.404, 20.213], [0.22, 0.469, 18.308], [6.904, 0.422, 20.017], [3.043, 2.888, 15.209], [8.182, 3.148, 15.807], [4.713, 3.054, 15.222], [10.184, 1.806, 15.073], [8.842, 1.112, 11.971], [6.971, 9.073, 15.326], [6.962, 3.745, 19.738], [0.546, 8.58, 12.201], [2.159, 6.915, 10.204], [2.46, 4.095, 13.03], [4.408, 9.442, 14.857], [1.592, 2.419, 18.153], [9.644, 1.997, 18.229], [8.221, 0.545, 15.73], [7.589, 5.44, 16.056], [10.128, 7.224, 13.697], [1.639, 0.232, 19.434]]}, "structure_after_r2SCAN": {"cell_angstrom": [10.5, 10.5, 29.0], "elements": "Si Si O O Si O Si O O O O O Si O O O Si O O O O Si O O Si O O O O O Si O O O O O O Si O O Si O O O Si O O O O O O Si O Si O O O Si O Si Si O Si Si Si Si Si O Si O Si O O O O Hf O Hf O O Hf O O Hf Hf Hf O Hf Hf O Hf O O O O O O O O Hf Hf O O O Hf Hf O Hf O O O O O Hf O O Hf Hf O O O Hf O O O O O Hf O O O Hf Hf O O O O Hf Hf Hf O O O O V O O O V Sr O Sr O O Sr Sr O O O O Sr Sr O", "tags": "1110110010101001010011110011100110001110111001110010000001111010000001102221222211111211211112222121222122122211211222111121112111222122112121211111111111111111111", "positions_angstrom": [[9.952, 5.436, 10.655], [7.362, 0.965, 15.702], [9.774, 6.983, 9.945], [8.092, 8.083, 7.619], [0.238, 2.976, 8.936], [7.899, 7.817, 12.931], [3.524, 4.917, 7.644], [3.116, 3.634, 6.7], [3.986, 8.201, 9.948], [4.098, 6.416, 5.152], [4.013, 3.025, 11.141], [0.769, 2.7, 5.723], [1.576, 9.684, 11.802], [2.774, 8.664, 6.122], [2.64, 6.227, 7.285], [7.687, 1.371, 9.533], [5.498, 5.743, 5.784], [0.276, 4.507, 9.542], [1.29, 6.825, 5.196], [4.812, 10.078, 5.716], [3.0, 9.751, 12.63], [4.353, 4.55, 10.556], [5.748, 3.58, 13.495], [4.07, 0.355, 10.579], [6.309, 0.128, 5.91], [5.06, 5.32, 7.291], [5.44, 8.476, 12.645], [3.661, 5.511, 11.581], [3.404, 4.654, 9.207], [6.863, 2.955, 7.354], [2.055, 2.389, 6.679], [5.213, 2.113, 9.106], [3.119, 7.31, 13.617], [10.346, 6.828, 7.538], [1.585, 2.335, 8.237], [8.13, 5.674, 8.632], [1.869, 9.717, 10.183], [7.47, 0.739, 11.034], [6.133, 1.489, 11.576], [6.619, 6.899, 5.728], [10.243, 1.725, 11.793], [10.45, 2.051, 10.22], [6.841, 7.081, 10.613], [3.594, 10.123, 8.151], [2.75, 7.057, 5.891], [8.436, 4.935, 11.011], [5.924, 4.689, 10.127], [7.242, 9.635, 11.025], [6.418, 1.572, 5.151], [9.166, 7.465, 5.296], [0.71, 0.481, 12.266], [3.431, 10.082, 6.545], [10.021, 4.987, 5.786], [7.791, 7.989, 6.011], [2.642, 0.963, 6.181], [6.151, 4.342, 5.177], [6.517, 0.387, 7.495], [3.978, 8.694, 13.331], [0.416, 5.563, 11.908], [3.458, 9.648, 9.685], [4.834, 1.724, 10.635], [9.66, 3.036, 7.706], [7.254, 5.606, 10.078], [9.029, 7.041, 8.458], [10.364, 6.546, 5.926], [6.956, 3.012, 5.72], [6.589, 1.735, 8.381], [8.534, 3.008, 5.324], [9.867, 3.431, 6.132], [0.078, 2.806, 12.908], [6.863, 8.232, 11.786], [7.341, 9.453, 5.458], [5.342, 6.477, 23.292], [7.735, 8.226, 21.285], [2.535, -0.524, 23.239], [4.896, 3.154, 17.943], [5.013, 1.226, 21.481], [9.152, -0.527, 21.77], [5.342, -0.523, 23.292], [2.485, 8.227, 21.282], [-0.184, 2.976, 18.078], [8.93, 4.553, 17.616], [9.339, 8.314, 17.796], [2.378, 1.34, 19.043], [7.663, 1.124, 19.157], [6.486, 8.226, 22.869], [8.906, 6.444, 19.551], [5.039, -0.543, 18.032], [3.9, 6.476, 21.765], [4.817, 6.471, 15.953], [-0.329, 6.314, 17.18], [0.905, 4.597, 17.512], [5.225, 3.121, 15.998], [5.013, 4.726, 21.48], [2.484, 1.227, 21.283], [0.093, -0.527, 23.295], [2.484, 4.73, 21.283], [6.06, 0.944, 14.678], [7.783, 2.977, 23.244], [7.632, 4.736, 19.163], [1.238, 4.723, 22.87], [5.342, 2.977, 23.294], [-0.237, 8.225, 21.482], [3.575, 8.297, 17.578], [6.487, 4.726, 22.87], [1.238, 1.224, 22.87], [6.232, 4.84, 17.675], [6.487, 1.225, 22.87], [0.092, 2.974, 23.298], [2.533, 2.976, 23.238], [3.668, 4.821, 17.811], [1.137, 6.694, 18.909], [7.734, 1.227, 21.286], [5.036, 6.468, 18.007], [0.427, -0.72, 16.404], [2.534, 6.477, 23.241], [9.15, 6.474, 21.77], [3.901, 2.977, 21.766], [3.607, -0.536, 19.599], [8.906, 2.917, 19.634], [4.025, 1.23, 17.785], [2.175, 4.832, 19.128], [-0.238, 4.724, 21.483], [8.878, 6.456, 15.7], [6.261, 8.257, 17.621], [3.637, 6.578, 19.637], [-0.238, 1.224, 21.485], [3.157, 7.444, 15.62], [3.596, 3.0, 19.598], [1.105, 3.043, 19.582], [0.094, 6.474, 23.295], [1.239, 8.223, 22.869], [9.15, 2.974, 21.771], [6.661, 0.711, 17.243], [7.783, 6.476, 23.245], [7.784, -0.525, 23.243], [6.429, 6.514, 19.491], [2.332, 8.225, 19.225], [3.902, -0.522, 21.767], [7.688, 8.163, 19.196], [5.013, 8.227, 21.479], [1.21, 6.912, 15.971], [7.734, 4.728, 21.285], [8.868, -0.583, 19.666], [-0.334, -0.592, 17.83], [6.333, -0.47, 19.5], [3.393, 2.288, 14.07], [8.245, 2.33, 15.654], [5.021, 2.416, 14.408], [10.336, 1.135, 14.823], [8.729, 1.137, 11.962], [6.844, 8.289, 15.054], [6.454, 2.812, 19.161], [0.856, 8.33, 12.136], [2.075, 6.921, 10.328], [2.243, 4.039, 12.864], [4.205, 9.082, 14.939], [1.286, 1.725, 17.423], [9.32, 1.014, 17.825], [8.294, -0.289, 15.33], [7.255, 4.522, 15.38], [10.104, 7.121, 13.64], [1.067, -0.623, 18.96]]}, "run_times": ["melt and quench of 2 cells with the learned potential PET-MAD, 64 runs (163 atoms): 2,560 to 5,248 s each on 4 vCPUs (AMD EPYC, Intel Xeon).", "r²SCAN relaxation, 128 runs (163 atoms): 107 to 1,574 s each on 16 vCPUs (AMD EPYC, Intel Xeon).", "HSE06 single point, 4 runs (163 atoms): 439 to 1,027 s each on 16 vCPUs (AMD EPYC, Intel Xeon)."]}